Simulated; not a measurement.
{"formula": "PtRhF6", "space_group": "P-1", "property": "infrared spectrum", "method": {"name": "r²SCAN, from the harmonic vibrations at Γ and the Born charges, with those charges from Berry phases, and with the electronic permittivity in HSE06", "program": "dft", "known_error": "In our tests of r²SCAN on 200 measured infrared and Raman lines of 41 crystals, half of the frequencies were within 1.6% and nine in ten within 7%, soft ones worst, but no intensity was compared with a measurement; none of those tests was on a magnet."}, "notes": ["In our tests HSE06's electronic permittivity was 5% below the measured one in MnO, and 7 to 25% below PBEsol+U's in four oxides.", "By symmetry, the optical modes are 9Ag, seen in Raman spectra alone; and 12Au, seen in infrared spectra alone.", "Only a few kinds of bond are examined in naming a mode's motion, so it may also stretch others.", "The lines are at their harmonic, transverse frequencies. Stability away from Γ wasn't calculated. Intensities are areas, averaged over directions and for a mole of the formula as it's written. A relative one has the largest as 100, and is null where symmetry forbids the line. Only the main shares of the kinetic energy are given.", "The values leave out spin–orbit coupling.", "The remaining notes are on the crystal's structure and ground state.", "The magnetic orders were compared without spin–orbit coupling, which is strong on Pt, and can change which is lowest.", "r²SCAN can choose the wrong magnetic order, or give one to a crystal that really has none."], "caution": "Some of these results are doubtful; see the notes after them.", "structure": {"cell": {"a": 4.894, "b": 4.965, "c": 5.338, "alpha": 65.05, "beta": 89.81, "gamma": 60.94}, "sites": [["Pt", "1a", 0, 0, 0], ["Rh", "1f", 0.5, 0, 0.5], ["F", "2i", 0.0896, 0.165, 0.2525], ["F", "2i", 0.2473, 0.1705, 0.7502], ["F", "2i", 0.4338, 0.4654, 0.2641]], "relaxed_in": "r²SCAN", "starting_structure": "a calculated one from the Alexandria database"}, "values": {"infrared_active_lines": 12, "strongest_line_cm-1": 513, "its_intensity_km_per_mol": 751, "total_intensity_km_per_mol": 2112, "highest_polar_longitudinal_frequency_cm-1": 622, "lines": [{"frequency_cm-1": 139, "symmetry": "Ag", "relative_intensity": null, "raman_active": true, "kinetic_energy": "F 100%"}, {"frequency_cm-1": 166, "symmetry": "Au", "relative_intensity": 2, "raman_active": false, "kinetic_energy": "F 70%, Pt 23%"}, {"frequency_cm-1": 167, "symmetry": "Ag", "relative_intensity": null, "raman_active": true, "kinetic_energy": "F 100%"}, {"frequency_cm-1": 184, "symmetry": "Au", "relative_intensity": 9, "raman_active": false, "kinetic_energy": "Pt 38%, Rh 33%, F 29%"}, {"frequency_cm-1": 203, "symmetry": "Au", "relative_intensity": 1, "raman_active": false, "kinetic_energy": "Pt 43%, Rh 31%, F 25%"}, {"frequency_cm-1": 216, "symmetry": "Ag", "relative_intensity": null, "raman_active": true, "kinetic_energy": "F 100%"}, {"frequency_cm-1": 221, "symmetry": "Au", "relative_intensity": 0, "raman_active": false, "kinetic_energy": "F 91%"}, {"frequency_cm-1": 225, "symmetry": "Au", "relative_intensity": 0, "raman_active": false, "kinetic_energy": "F 76%"}, {"frequency_cm-1": 250, "symmetry": "Ag", "relative_intensity": null, "raman_active": true, "kinetic_energy": "F 100%"}, {"frequency_cm-1": 251, "symmetry": "Au", "relative_intensity": 0, "raman_active": false, "kinetic_energy": "Rh 50%, F 38%"}, {"frequency_cm-1": 331, "symmetry": "Ag", "relative_intensity": null, "raman_active": true, "kinetic_energy": "F 100%"}, {"frequency_cm-1": 334, "symmetry": "Au", "relative_intensity": 3, "raman_active": false, "kinetic_energy": "F 85%", "motion": "stretches Pt–F"}, {"frequency_cm-1": 338, "symmetry": "Ag", "relative_intensity": null, "raman_active": true, "kinetic_energy": "F 100%"}, {"frequency_cm-1": 444, "symmetry": "Au", "relative_intensity": 1, "raman_active": false, "kinetic_energy": "F 83%"}, {"frequency_cm-1": 454, "symmetry": "Au", "relative_intensity": 3, "raman_active": false, "kinetic_energy": "F 79%"}, {"frequency_cm-1": 491, "symmetry": "Ag", "relative_intensity": null, "raman_active": true, "kinetic_energy": "F 100%", "motion": "stretches Rh–F"}, {"frequency_cm-1": 497, "symmetry": "Ag", "relative_intensity": null, "raman_active": true, "kinetic_energy": "F 100%", "motion": "stretches Rh–F and Pt–F"}, {"frequency_cm-1": 513, "symmetry": "Au", "relative_intensity": 100, "raman_active": false, "kinetic_energy": "F 70%, Rh 30%", "motion": "stretches Rh–F"}, {"frequency_cm-1": 537, "symmetry": "Ag", "relative_intensity": null, "raman_active": true, "kinetic_energy": "F 100%", "motion": "stretches Pt–F and Rh–F"}, {"frequency_cm-1": 541, "symmetry": "Au", "relative_intensity": 79, "raman_active": false, "kinetic_energy": "F 85%", "motion": "stretches Rh–F and Pt–F"}, {"frequency_cm-1": 547, "symmetry": "Au", "relative_intensity": 82, "raman_active": false, "kinetic_energy": "F 85%", "motion": "stretches Pt–F and Rh–F"}]}, "ground_state": {"method": "r²SCAN", "program": "dft", "energy_above_hull_meV_per_atom": 36, "magnetic_order": "antiferromagnetic", "kind_of_order_is_decided_in_this_method": false}, "notes_on_the_results": {"notes": ["The second strongest line, at 547 cm⁻¹, is 82% as strong as the strongest, so a small error could make them change places.", "The Born charges, as means over directions and each element's atoms, are 3.25 for Pt, 2.54 for Rh and −0.96 for F. A line's dipole needn't follow from the mean Born charges, since their principal values run from −2.54 to −0.21 for F.", "The remaining notes are on the crystal's structure and ground state.", "The crystal's relaxation began in space group R-3 with 8 atoms in the primitive cell, and didn't keep that symmetry.", "The magnetic order is undecided, since the states that were compared may fill their orbitals differently.", "Against the structure on which the magnetic orders were first compared, the lowest one's relaxation strains the crystal by up to 3.7% and shifts atoms by up to 0.12 Å.", "Without a U, the gap in r²SCAN of a compound with moments on an open d shell can be several times too narrow."]}, "run_times": {"this_property": ["r²SCAN finite-difference Γ-point phonons with their ground state (32 atoms, 100 k-points, spin-polarised): 27 min on 16 vCPUs (AMD EPYC).", "r²SCAN single point with Berry-phase polarisation, 49 runs (32 atoms, 168 k-points, spin-polarised): 75 s to 5.2 min each on 16 vCPUs, summing to 2.4 h.", "HSE06 single point (32 atoms, 24 k-points, spin-polarised): 89 s on 16 vCPUs (AMD EPYC).", "HSE06 DFPT permittivity and Born charges with their ground state (32 atoms, 24 k-points, further k-points of its own for the field's response, spin-polarised): 53 min on 32 vCPUs (Intel Xeon).", "Together these used 74 vCPU-hours."]}}